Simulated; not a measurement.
{"formula": "Ba2SrPuO6", "space_group": "P2_1/c", "property": "magnetic ordering temperature, exchange couplings and magnons", "method": {"name": "r²SCAN+U (U = 1 eV on Pu) fit to collinear orders' energies, with a classical Monte Carlo", "program": "The DFT code and UppASD 6.0.2", "known_error": "Our tests had too few crystals with such spins to give its error."}, "notes": ["The couplings are from the energies of collinear orders, with the relaxed crystal held. 17 runs were made, in cells of up to 40 atoms. The k-meshes have 16 to 36 points.", "The Curie–Weiss temperature is much rougher than an ordering temperature, and can have the wrong sign where couplings compete.", "With the same couplings, quantum spins S would have mean-field and Curie–Weiss temperatures (S + 1)/S times as large as these classical ones.", "With a U the couplings and magnons may still be too strong. Classical spins order too low, which can hide that in the temperature.", "The remaining notes are on the crystal's structure and ground state.", "With spin–orbit coupling a gap in r²SCAN+U is usually too narrow, so it needn't be nearer the real one than the gap without.", "r²SCAN+U can choose the wrong magnetic order, or give one to a crystal that really has none."], "caution": "Some of these results are doubtful; see the notes after them.", "values": {"neel_temperature_K": null}, "structure": {"cell": {"a": 6.23, "b": 6.259, "c": 10.737, "beta": 124.93}, "sites": [["Ba", "4e", 0.2558, 0.0328, 0.7497], ["Sr", "2a", 0, 0, 0], ["Pu", "2d", 0.5, 0, 0.5], ["O", "4e", 0.1881, 0.0286, 0.2729], ["O", "4e", 0.2746, 0.6895, 0.039], ["O", "4e", 0.3596, 0.2344, 0.0492]], "relaxed_in": "r²SCAN+U (U = 1 eV on Pu)", "starting_structure": "a calculated one from the Alexandria database"}, "ground_state": {"method": "r²SCAN+U", "program": "dft", "energy_above_hull_meV_per_atom": 0, "magnetic_order": "antiferromagnetic"}, "notes_on_the_results": {"notes": ["Because of the f moments of Pu, none of the figures below is given as a value.", "They are fitted to E = −Σ J e·e over pairs of unit vectors, so a positive J favours parallel spins. There are 6 couplings, out to 8.8 Å, which take in those of longer bonds. The fit has no separate term for one bond within that reach, at 8.83 Å, so its coupling is either missing or taken in by others. The fit misses the energies by 0.00 meV per spin, where those energies span 1.5 meV per spin. The spins are Pu 2.0 μB, by the orders' net moments. Spin–orbit coupling is left out, and the functional describes the f moments of Pu badly, so what follows may be far from the truth.", "The chief couplings in meV, each with the first atom's number of such neighbours and how their spins lie: Pu–Pu +0.09 (4 at 6.21 Å, parallel), +0.02 (2 at 6.23 Å, opposed), −0.01 (2 at 6.26 Å, parallel), +0.01 (4 at 6.26 Å, opposed), −0.21 (2 at 8.80 Å, opposed), −0.40 (2 at 8.83 Å, opposed).", "All of one atom's couplings add up to: Pu +1.48 meV. In such a sum each counts as positive where it favours this order. In the model, parallel spins lie 1.1 meV per spin above this order, with the structure held.", "In the model this order is stable against every small turn, so no spiral, canting or other order lies lower.", "In a classical Monte Carlo (UppASD) it orders at 4.2 K, against 5.7 K in mean field. The order's stiffness depends on distant couplings, which stand in for all longer ones, so the Monte Carlo's figure is rough. The Curie–Weiss temperature is −3.0 K for these classical spins.", "Magnons, by UppASD's linear spin-wave theory without anisotropy: their band is 1.9 meV wide, and long waves travel at 1.0 km/s in the fastest direction and 0.87 in the slowest. But the long waves depend too much on distant couplings for that to be given as a value.", "The remaining notes are on the crystal's structure and ground state.", "The ground state's moments on plutonium are the spins alone, without the orbital moments that spin–orbit coupling brings. The real moments on plutonium, and their order, may be quite different, or they may vanish.", "The ground state's band edges weren't searched for again with spin–orbit coupling, so its gap with that may be too wide."]}, "run_times": {"this_property": ["r²SCAN+U single point, 16 runs (spin-polarised): from 18 s (20 atoms, 36 k-points) to 80 s (40 atoms, 16 k-points) on 16 vCPUs, summing to 11 min.", "r²SCAN+U single point (20 atoms, 36 k-points, spin-polarised): 99 s on 4 vCPUs (Intel Xeon).", "UppASD, classical Heisenberg Monte Carlo temperature scan with the model's ground state and spin waves (4 spins and 32 couplings per cell, supercells of some thousands of spins): 32 s on 16 vCPUs (AMD EPYC).", "Together these used 3.3 vCPU-hours."]}}